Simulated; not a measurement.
{"formula": "LaCe2O4Br", "space_group": "P2/m", "property": "magnetic ground state among collinear orders", "method": {"name": "r²SCAN+U (U = 1 eV on Ce)", "program": "dft", "known_error": "On oxides and halides of Ce and uranium we have tested it on only two measured magnets, which are too few to give its error."}, "notes": ["The moments are spins alone, and a site's is that within a sphere whose radius is about 0.4 of its atom's shortest bond.", "In our tests on UO₂, CeO₂ and CeF₃, the gap in r²SCAN+U was about 1 to 3 eV too narrow (against the measured gaps in Chen and Kaltsoyannis, J. Phys. Chem. C 126, 11426, 2022; Lukens et al., Chemical Science, 2023; and Itoh et al., Journal of Luminescence, 2009)."], "caution": "Some of these results are doubtful; see the notes after them.", "structure": {"cell": {"a": 4.08, "b": 4.077, "c": 9.445, "beta": 92.36}, "sites": [["La", "1a", 0, 0, 0], ["Ce", "2n", 0.4697, 0.5, 0.7348], ["O", "2m", 0.4866, 0, 0.8423], ["O", "2n", 0.0126, 0.5, 0.1585], ["Br", "1c", 0, 0, 0.5]], "relaxed_in": "r²SCAN+U (U = 1 eV on Ce)", "starting_structure": "a calculated one from the Alexandria database"}, "values": {"magnetic_order": "ferromagnetic", "kind_of_order_is_decided_in_this_method": false, "net_moment_μB_per_formula_unit": 2.0, "magnetisation_T": 0.15, "site_moments_μB": {"Ce": 0.9}, "list_of_orders": [{"order": "spins opposed in none of the Ce–Ce pairs at 4.08 Å, none at 4.45 Å, all at 5.01 Å, none at 5.74 Å and none at 7.04 Å", "energy_meV_per_magnetic_atom": -0.1}, {"order": "parallel spins", "energy_meV_per_magnetic_atom": 0}, {"order": "spins opposed in half of the Ce–Ce pairs at 4.08 Å, none at 4.45 Å, all at 5.01 Å, none at 5.74 Å and all at 7.04 Å", "energy_meV_per_magnetic_atom": 0.4}, {"order": "spins opposed in none of the Ce–Ce pairs at 4.08 Å, all at 4.45 Å, all at 5.01 Å, all at 5.74 Å and all at 7.04 Å", "energy_meV_per_magnetic_atom": 0.4}]}, "ground_state": {"method": "r²SCAN+U", "program": "dft", "energy_above_hull_meV_per_atom": 48}, "notes_on_the_results": {"notes": ["By their coarse meshes of k-points, the list's energies can be several meV off.", "The lowest orders that were compared lie within 1 meV per magnetic atom of each other, so in this method the crystal would order only below about 10 K, if at all, unless other pairs of spins couple more strongly.", "The crystal's relaxation began in space group P4/mmm with 8 atoms in the primitive cell, and didn't keep that symmetry.", "The magnetic order is undecided, since the lowest states are too close to rank with confidence. One of them has opposed spins and no net moment, and the values are for another. The pairs that Br bridges at over 140° are Ce–Br–Ce at 7.04 Å (180°).", "No state is clearly lower than this one, of those found from 17 collinear starts. The list's distances and energies, per Ce, are from rougher runs with fewer k-points, on the structure relaxed from parallel spins. With the full k-points, and relaxed only where that promised a gain, the best other state lies 0.1 meV per Ce lower. That is so slight that parallel spins are shown by convention. The gap depends on the order: in r²SCAN+U and on the same k-points, another state, with opposed spins and no net moment, has a gap that is 0.06 eV wider. In the rougher runs, an opposed order at +0.4 meV per Ce has a gap in r²SCAN+U that is 0.17 eV wider than parallel spins'. The list leaves out further states, from +0.6 up.", "The electrons with a U may settle in several states, and this is the lowest that a search found in this cell. The orbitals with a U have less symmetry than the starting structure, and the atoms were free to follow. An order of f orbitals can distort a crystal far more here than it really does. The moment on Ce is the spin alone, without the orbital moment, which opposes the spin and is usually larger. A run that starts from free atoms' orbitals, with high parallel spins, ends instead in another insulating state. That lies 8 meV per atom above the lowest state that a search of the orbitals finds, with both on a starting guess that a learned potential had relaxed and DFT hadn't."]}}